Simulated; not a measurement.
{"material": "amorphous SiO₂/largely crystalline HfO₂ with an oxide layer of 50% Ca and 50% Ta", "family": "dipole layers between amorphous silica and largely crystalline hafnia", "design": {"dopant": "Ta", "codopant": "Ca", "share": 50}, "added_cations_1e14_per_cm2": {"Ca": 3.63, "Ta": 3.63}, "method": "Learned potentials made this structure. NEP89 quenched the two films, and PET-MAD relaxed them, and then, with every mass set to 25 u, melted the middle of the stack at 5000 K, held it at 3200 K for 4.5 ps, cooled it to 1400 K in 9 ps and then to 100 K, and relaxed it. r²SCAN at 500 eV (PAW, Γ point, dipole correction) then relaxed it for up to 12 steps, towards 0.12 eV/Å. Atoms tagged 0 stayed where the potentials put them, and those tagged 2 moved as one body. The undoped stacks' and crystalline oxides' values were calculated beforehand in the DFT code, with the same PAW files. A threshold shift is the vacuum step of a blank, which is the same stack with a layer of HfO₂, less this stack's.", "check_against_measurements": "This method missed its check: for six elements, differences between mean shifts were 0.32 V off, where 0.25 was allowed and predicting no change gives 0.44. That supports a large change's direction, and not its size. The other quantities are unchecked. No measured shift was compared for Ca.", "limits": "There is no silicon channel, gate metal or fixed charge, and the layer was put at the interface by hand. The potentials have no explicit long-range electrostatics. PET-MAD's energies favour large dipoles more than r²SCAN's do, so it probably exaggerates differences between layers. The slab's free faces can set its gap. The melt's height is fixed by an assumed volume for each oxide, which the added thickness mostly repeats.", "note": "This is one small glass. Its step scatters from glass to glass by 0.6 to 1.2 V, depending on the layer, so only the mean of many is a prediction. A state's shares are as the DFT code divides it among the atoms, and another division would give other shares.", "zero_of_the_shifts": "The blank only adds HfO₂ to HfO₂, which should shift nothing, yet its vacuum step lies 0.26 ± 0.05 V from that of the stack with no layer, for an unknown cause. So the zero of these shifts is unsure by about that much, and those from the blank were mostly more negative than the measured ones.", "threshold_shift_of_all_cells_V": {"mean": -0.554, "standard_error": 0.076, "cells": 128, "mean_from_the_stack_with_no_layer": -0.289}, "r2SCAN": {"vacuum_step_hafnia_less_silica_eV": -0.502, "slab_gap_eV": 3.301, "highest_filled_state_shares": {"O": 0.95, "Si": 0.04, "Hf": 0.0, "Ca": 0.01, "Ta": 0.0}, "lowest_empty_state_shares": {"O": 0.37, "Si": 0.01, "Hf": 0.07, "Ca": 0.0, "Ta": 0.55}, "threshold_shift_V": -0.449, "largest_force_left_eV_per_angstrom": 0.116, "dopants": {"Ca": {"effective_coordination_number": 4.39, "oxygen_bond_angstrom": 2.328, "share_of_its_oxygens_on_Si": 0.82, "share_of_its_oxygens_on_Hf": 0.18}, "Ta": {"effective_coordination_number": 4.81, "oxygen_bond_angstrom": 1.914, "share_of_its_oxygens_on_Si": 0.2, "share_of_its_oxygens_on_Hf": 0.75}}, "Si_O_Si_bridges": 42, "oxygens_on_one_Si": 13, "O_O_bonds": 0}, "structure_from_the_learned_potentials": {"cell_angstrom": [10.5, 10.5, 29.0], "elements": "O O O O Si O O Si O O O Si O O Si O O Si O O O O O O O O O O Si O Si O Si O O Si O Si O O O O Si O Si O O Si O O Si Si Si O O Si O O O O O Si Si O Si Si O Si Si Si O O O O O O O O O O Hf Hf Hf Hf Hf O Hf O O Hf Hf O O O O O O O O Hf O O O Hf Hf O Hf O O Hf Hf O Hf O O Hf O O O O O O Hf O O Hf Hf Hf O O Hf Hf Hf O Hf O O O O O O O O O Ca O Ta O Ta Ca O O Ca Ta O O Ta Ca O O O O O O O O", "tags": "0100001010110000100011001011011001110111011010101010100011111110001101102121212122212111221212222211221212211112222121111221121121112222111112211111111111111111111111", "positions_angstrom": [[1.927, 1.31, 7.716], [9.126, 6.553, 12.167], [3.949, 4.829, 5.945], [0.362, 1.265, 5.595], [1.901, 1.433, 6.083], [4.692, 8.739, 5.461], [6.451, 5.594, 9.912], [2.369, 4.428, 6.075], [1.151, 0.273, 10.058], [0.579, 6.617, 7.519], [9.152, 4.076, 11.407], [5.137, 6.601, 10.378], [9.398, 4.539, 7.296], [5.057, 4.369, 8.146], [8.849, 8.543, 6.141], [2.846, 0.21, 5.569], [9.56, 8.97, 12.882], [0.757, 1.27, 8.833], [10.086, 7.746, 5.42], [2.122, 8.178, 5.94], [0.715, 3.73, 18.697], [10.328, 2.006, 11.536], [7.41, 8.107, 5.508], [7.438, 3.297, 8.521], [6.748, 9.898, 12.301], [5.612, 6.641, 6.755], [4.712, 7.647, 9.183], [1.118, 7.403, 12.288], [5.364, 5.053, 6.715], [1.106, 10.403, 12.751], [6.651, 0.722, 13.286], [6.166, 9.104, 7.579], [8.04, 3.655, 7.044], [2.43, 1.847, 11.926], [0.223, 4.992, 9.656], [8.725, 8.777, 9.328], [9.86, 1.13, 8.028], [0.152, 9.691, 13.859], [7.691, 0.642, 14.542], [0.869, 2.751, 9.527], [2.357, 2.89, 5.522], [9.974, 8.169, 10.253], [8.675, 5.084, 12.614], [6.804, 4.389, 6.234], [1.091, 0.961, 11.556], [1.598, 4.3, 7.531], [5.491, 7.665, 11.593], [5.981, 8.136, 6.271], [7.402, 8.194, 10.122], [1.528, 5.65, 5.32], [6.313, 8.97, 11.061], [9.491, 1.085, 6.441], [6.174, 4.102, 9.324], [8.904, 10.156, 5.989], [3.611, 9.394, 7.767], [0.962, 7.053, 6.002], [6.979, 2.013, 12.413], [1.459, 4.103, 11.838], [7.153, 5.061, 13.067], [8.556, 10.326, 9.581], [5.498, 3.06, 10.296], [10.073, 7.792, 11.825], [1.724, 7.345, 13.798], [8.875, 8.168, 7.715], [4.966, 9.235, 8.658], [0.256, 5.11, 8.034], [4.059, 5.514, 10.834], [0.169, 3.66, 10.829], [3.306, 9.262, 6.168], [2.195, 3.095, 13.002], [5.424, 9.984, 10.018], [8.444, 2.309, 6.221], [2.418, 6.522, 23.618], [1.863, 3.867, 16.52], [2.414, 1.273, 23.62], [3.214, 7.822, 17.179], [5.916, 8.962, 23.676], [9.34, 2.666, 19.771], [4.163, 1.312, 21.666], [3.615, 3.357, 13.728], [9.417, 5.151, 22.146], [4.166, 2.566, 23.25], [0.667, 7.814, 23.248], [9.256, 4.233, 18.328], [7.665, 7.815, 23.248], [0.96, 8.511, 14.634], [2.295, 9.356, 18.391], [9.496, 0.185, 19.962], [7.665, 1.315, 21.665], [0.666, 2.564, 23.249], [0.714, 1.827, 19.656], [2.417, 8.963, 23.68], [1.414, 5.92, 14.544], [0.668, 4.036, 21.86], [0.662, 1.314, 21.664], [2.417, 3.714, 23.678], [9.415, 6.519, 23.618], [7.664, 6.565, 21.663], [5.904, 5.416, 19.986], [0.936, 1.595, 15.957], [5.914, 6.522, 23.618], [9.416, 3.71, 23.671], [2.342, 0.23, 20.0], [2.419, 10.401, 22.151], [6.095, 9.626, 17.817], [5.916, 1.273, 23.62], [5.916, 5.151, 22.147], [5.226, 6.033, 15.614], [9.033, 5.379, 19.884], [7.538, 6.795, 19.443], [4.236, 1.335, 19.502], [7.666, 9.288, 21.86], [5.916, 10.402, 22.15], [9.417, 8.959, 23.671], [5.917, 3.713, 23.675], [7.658, 1.566, 19.59], [4.164, 6.563, 21.661], [9.443, 4.768, 14.063], [4.149, 5.314, 18.022], [5.867, 2.671, 19.786], [5.684, 7.903, 19.085], [4.166, 4.036, 21.861], [4.166, 7.813, 23.248], [7.816, 8.3, 17.831], [4.188, 2.817, 17.804], [7.667, 2.566, 23.249], [4.566, 1.977, 15.454], [7.718, 1.76, 16.148], [4.166, 9.286, 21.861], [2.571, 5.271, 19.901], [5.857, 4.134, 18.369], [4.043, 6.764, 19.561], [9.418, 10.401, 22.148], [0.67, 9.287, 21.862], [2.417, 5.151, 22.148], [7.666, 4.038, 21.859], [6.073, 0.125, 19.846], [0.4, 8.818, 17.846], [7.599, 2.946, 17.995], [9.11, 8.047, 19.953], [2.646, 8.093, 19.773], [9.417, 1.269, 23.621], [0.665, 6.562, 21.664], [6.396, 3.198, 15.592], [7.312, 5.322, 15.345], [10.331, 0.244, 15.034], [0.364, 4.588, 15.361], [0.944, 0.932, 17.868], [9.301, 9.26, 18.618], [3.104, 3.89, 9.791], [9.968, 5.418, 16.748], [1.068, 2.924, 14.201], [5.5, 3.77, 12.442], [2.626, 4.062, 18.375], [7.392, 5.445, 17.824], [5.166, 0.903, 13.952], [4.298, 7.565, 15.668], [7.995, 1.686, 10.502], [2.646, 2.668, 19.73], [3.304, 7.634, 14.028], [5.604, 8.819, 16.023], [4.116, 10.286, 18.177], [5.885, 0.947, 16.714], [9.683, 2.828, 16.239], [2.821, 1.131, 15.719], [8.025, 0.316, 17.871]]}, "structure_after_r2SCAN": {"cell_angstrom": [10.5, 10.5, 29.0], "elements": "O O O O Si O O Si O O O Si O O Si O O Si O O O O O O O O O O Si O Si O Si O O Si O Si O O O O Si O Si O O Si O O Si Si Si O O Si O O O O O Si Si O Si Si O Si Si Si O O O O O O O O O O Hf Hf Hf Hf Hf O Hf O O Hf Hf O O O O O O O O Hf O O O Hf Hf O Hf O O Hf Hf O Hf O O Hf O O O O O O Hf O O Hf Hf Hf O O Hf Hf Hf O Hf O O O O O O O O O Ca O Ta O Ta Ca O O Ca Ta O O Ta Ca O O O O O O O O", "tags": "0100001010110000100011001011011001110111011010101010100011111110001101102121212122212111221212222211221212211112222121111221121121112222111112211111111111111111111111", "positions_angstrom": [[1.927, 1.31, 7.716], [8.892, 6.405, 11.838], [3.949, 4.829, 5.945], [0.362, 1.265, 5.595], [1.901, 1.433, 6.083], [4.692, 8.739, 5.461], [6.432, 5.575, 9.896], [2.369, 4.428, 6.075], [1.135, 0.212, 9.99], [0.579, 6.617, 7.519], [9.014, 3.922, 11.207], [5.101, 6.553, 10.344], [9.398, 4.539, 7.296], [5.057, 4.369, 8.146], [8.849, 8.543, 6.141], [2.846, 0.21, 5.569], [9.371, 8.731, 12.763], [0.757, 1.27, 8.833], [10.086, 7.746, 5.42], [2.122, 8.178, 5.94], [0.409, 3.532, 18.421], [10.25, 1.913, 11.416], [7.41, 8.107, 5.508], [7.438, 3.297, 8.521], [6.67, 9.801, 12.261], [5.612, 6.641, 6.755], [4.72, 7.635, 9.162], [0.914, 7.17, 12.103], [5.364, 5.053, 6.715], [0.912, 10.216, 12.608], [6.519, 0.636, 13.173], [6.166, 9.104, 7.579], [8.04, 3.655, 7.044], [2.312, 1.72, 11.925], [0.192, 4.97, 9.642], [8.66, 8.775, 9.275], [9.86, 1.13, 8.028], [-0.033, 9.476, 13.7], [7.487, 0.461, 14.453], [0.884, 2.745, 9.495], [2.357, 2.89, 5.522], [9.92, 8.148, 10.136], [8.454, 4.959, 12.353], [6.804, 4.389, 6.234], [0.989, 0.846, 11.494], [1.598, 4.3, 7.531], [5.452, 7.597, 11.569], [5.981, 8.136, 6.271], [7.352, 8.17, 10.068], [1.528, 5.65, 5.32], [6.253, 8.901, 11.017], [9.491, 1.085, 6.441], [6.162, 4.081, 9.324], [8.904, 10.156, 5.989], [3.611, 9.394, 7.767], [0.962, 7.053, 6.002], [6.972, 1.922, 12.349], [1.358, 4.032, 11.78], [6.937, 4.92, 12.812], [8.471, 10.317, 9.506], [5.472, 3.011, 10.256], [9.899, 7.624, 11.652], [1.537, 7.135, 13.592], [8.875, 8.168, 7.715], [4.966, 9.235, 8.658], [0.256, 5.11, 8.034], [3.988, 5.481, 10.734], [0.098, 3.598, 10.747], [3.306, 9.262, 6.168], [2.008, 2.995, 12.929], [5.38, 9.973, 10.024], [8.444, 2.309, 6.221], [2.081, 6.315, 23.268], [1.559, 3.668, 16.25], [2.077, 1.066, 23.271], [2.963, 7.6, 16.898], [5.579, 8.755, 23.327], [9.034, 2.471, 19.492], [3.826, 1.105, 21.317], [3.379, 3.284, 13.724], [9.08, 4.944, 21.797], [3.829, 2.358, 22.901], [0.33, 7.607, 22.899], [8.976, 4.063, 18.068], [7.328, 7.608, 22.898], [0.822, 8.316, 14.449], [1.982, 9.133, 18.071], [9.174, -0.02, 19.628], [7.328, 1.108, 21.316], [0.33, 2.357, 22.9], [0.396, 1.628, 19.344], [2.08, 8.756, 23.33], [1.222, 5.733, 14.365], [0.331, 3.829, 21.511], [0.325, 1.106, 21.315], [2.08, 3.507, 23.328], [9.078, 6.312, 23.269], [7.326, 6.357, 21.314], [5.58, 5.221, 19.618], [0.642, 1.42, 15.698], [5.578, 6.314, 23.269], [9.08, 3.503, 23.322], [2.014, 0.027, 19.652], [2.082, 10.194, 21.802], [5.789, 9.464, 17.49], [5.579, 1.065, 23.271], [5.579, 4.944, 21.798], [5.052, 5.893, 15.374], [8.717, 5.204, 19.588], [7.207, 6.623, 19.107], [3.918, 1.126, 19.156], [7.329, 9.081, 21.511], [5.579, 10.194, 21.801], [9.08, 8.752, 23.322], [5.58, 3.506, 23.326], [7.337, 1.388, 19.286], [3.827, 6.355, 21.312], [9.222, 4.689, 13.801], [3.829, 5.107, 17.669], [5.521, 2.481, 19.395], [5.375, 7.72, 18.749], [3.829, 3.828, 21.512], [3.829, 7.606, 22.899], [7.499, 8.142, 17.472], [3.848, 2.615, 17.44], [7.33, 2.358, 22.9], [4.237, 1.875, 15.286], [7.427, 1.662, 15.964], [3.829, 9.079, 21.512], [2.255, 5.09, 19.569], [5.554, 3.954, 17.97], [3.73, 6.567, 19.199], [9.081, 10.194, 21.799], [0.333, 9.08, 21.512], [2.08, 4.943, 21.799], [7.329, 3.83, 21.51], [5.742, -0.062, 19.51], [0.099, 8.595, 17.513], [7.334, 2.806, 17.762], [8.786, 7.858, 19.598], [2.337, 7.895, 19.457], [9.08, 1.062, 23.272], [0.328, 6.355, 21.314], [6.085, 3.147, 15.475], [7.138, 5.272, 15.103], [10.079, 0.019, 14.845], [0.088, 4.435, 15.134], [0.604, 0.724, 17.568], [8.999, 9.073, 18.266], [3.056, 3.881, 9.69], [9.687, 5.282, 16.499], [0.779, 2.769, 13.994], [5.338, 3.485, 12.457], [2.318, 3.863, 18.082], [7.114, 5.286, 17.501], [5.006, 0.96, 13.716], [4.055, 7.377, 15.388], [7.946, 1.672, 10.426], [2.347, 2.464, 19.411], [3.125, 7.402, 13.714], [5.291, 8.709, 15.678], [3.79, 10.084, 17.833], [5.584, 0.826, 16.49], [9.39, 2.693, 15.963], [2.515, 0.947, 15.412], [7.726, 0.162, 17.567]]}, "run_times": ["melt and quench of 2 cells with the learned potential PET-MAD, 64 runs (166 atoms): 2,098 to 5,606 s each on 4 vCPUs (AMD EPYC, Intel Xeon).", "r²SCAN relaxation, 128 runs (166 atoms): 123 to 838 s each on 16 vCPUs (AMD EPYC, Intel Xeon).", "HSE06 single point, 4 runs (166 atoms): 647 to 908 s each on 16 vCPUs (AMD EPYC, Intel Xeon)."]}